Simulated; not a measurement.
{"layers_of": "I", "formula": "I", "series": "Only the coverage changes.", "face": "IrSi(011)", "about": "Part of a network of reactions for the thermal atomic layer deposition of IrSi on itself. The slab was cut from the crystal at rev-vdW-DF2's lattice (a = 5.556, b = 3.295, c = 6.265 Å), and is 7.4 Å thick, with its lowest 50% of atoms held and Si outermost. In rev-vdW-DF2 it had the lowest surface energy, by only 1 to 3%, of 38 endings of 9 low-index faces that aren't polar, each in its smallest cell, at chemical potentials midway between those of the film's equilibria with its two neighbouring solids. In rev-vdW-DF2's tests of this slab with Cl, CO and an adatom, a finer k-mesh than the energies' moved an energy of adsorption by up to 0.03 eV (1.6%), and more held layers by 0.07 eV (4.1%), where the percentages are of those energies' mean size.", "method": "Plane-wave PAW DFT in our DFT code. rev-vdW-DF2 made the structures and vibrations, from starts that learned potentials proposed, and r²SCAN+rVV10, optB88-vdW and RPBE are single points on those structures. optB88-vdW is close kin to rev-vdW-DF2, so their agreement shows little. RPBE has no dispersion, so it binds large fragments too weakly, to the slab and to each other. A star marks what is adsorbed. Energies are electronic, with no zero-point energy unless they say so. PET-MAD ran with D3 dispersion. The slab is Ir48Si48, with its lowest 48 atoms held, in a cell of 1.57 nm² by 22.5 Å, with a dipole correction. Its k-mesh is 2×2 shifted for structures and 2×2 shifted for energies, which are extrapolated from a Gaussian smearing of 0.2 eV. Each energy had a search for lower electronic states. rev-vdW-DF2's also tested for a magnet, and the other methods have spin only where it found one. Each layer is the lowest that was found with every copy whole and touching the slab, and with no atom of the slab over about 1.8 Å from its site. It has to repeat with the cell, so an order that doesn't fit is missed. Copies may not come within bonding distance, of about 1.25 single bonds, except by metal, Si or B atoms, or as bare P. Nothing here tests a layer against breaking up, or against a compound of the film.", "known_errors": ["Against 9 binding energies of H, O and small molecules on Ru, Rh and Ir, derived from measurements, the mean absolute error was 0.33 eV (29% of the mean size) in rev-vdW-DF2, 0.49 (43%) in r²SCAN+rVV10, 0.33 (29%) in optB88-vdW and 0.29 (25%) in RPBE. In rev-vdW-DF2, all of them were too strong. RPBE's error is mostly that of NH₃ and two alkanes, which it binds too weakly or not at all. In rev-vdW-DF2, 7 differences between them of over 0.2 eV (0.61 on average) were 25% off, and 100% had the right sign. So rev-vdW-DF2 missed our pass mark (0.2 eV and 25%, with differences under 50% off and 85% right in sign). Trends between faces are barely tested. No measured case had a halogen, a precursor or a large ligand, or was on Mo or a compound.", "Against the 7 densest layers seen in vacuum on Ru and Rh, the mean absolute error was 0.10 of a layer (17% of the mean size) in rev-vdW-DF2, 0.14 (23%) in r²SCAN+rVV10, 0.10 (17%) in optB88-vdW and 0.08 (14%) in RPBE. Ours end where one more molecule binds by under 30 kT, partly at assumed temperatures, and Cl's and Br's were 56% and 31% too dense in rev-vdW-DF2, though slow sticking may limit the measured ones. Against 2 measured falls of binding with coverage on Ru, the mean absolute error was 0.18 eV (41% of the mean size) in rev-vdW-DF2, 0.15 (34%) in r²SCAN+rVV10, 0.18 (40%) in optB88-vdW and 0.07 (16%) in RPBE. So rev-vdW-DF2 met our pass mark (20% in the layers, and 0.2 eV and 50% in the falls). No measured case was of a large ligand, or on Mo or a compound.", "For 42 random fragments and faces, a search twice as long from another seed differed by 0.010 eV a copy on average over 216 counts (4% of their mean change with coverage), and 0.24 at worst, where no atom of the slab had moved by over 0.8 Å. Where one had, it was 0.037 eV a copy on average over 69 counts (11% of their mean change with coverage), and 0.23 at worst.", "In 54 random cases with no spin in the narrower cells, VASP's r²SCAN+rVV10 gave the changes in a copy's mean energy with coverage within 0.011 eV of this program's on average (2.4% of their mean size), and 0.05 eV at worst."], "search": "At each count the learned potential PET-MAD began 64 to 80 relaxations, of ordered and random arrangements and of changes to the lowest. Another learned potential also ranked the lowest, with short anneals. DFT relaxed up to 5 of each count, and a lower one may exist.", "reaction": "½ I2(g) → I*", "how_to_read": "A further copy's energy is the mean for those added since the row before. Structures have z from the clean slab's highest atom. Only the last listed copy vibrates, with everything else still, and it needn't be a typical one.", "clean_face_in_rev-vdW-DF2": {"sides_Å": [[13.18, 0.0], [-5.57, 11.94]], "repeats_of_its_smallest_cell": 4, "work_function_eV": 4.95, "highest_atoms_Å": "Si 3.93 8.14 -1.54; Si -0.75 11.13 -1.54; Si 8.62 5.16 -1.54; Si 0.13 2.17 -1.54; Si 5.28 11.49 -1.54; Si 6.16 2.53 -1.54; Si -3.21 8.50 -1.54; Si 1.47 5.52 -1.54; Ir 6.87 0.32 -0.82; Ir 2.18 3.30 -0.82; Ir 5.99 9.27 -0.82; Ir -2.50 6.29 -0.82; Ir 1.63 7.85 -0.82; Ir -3.06 10.84 -0.82; Ir 6.31 4.87 -0.82; Ir 11.00 1.88 -0.82; Ir 7.51 11.87 -0.60; Ir 8.39 2.92 -0.60; Ir -0.98 8.88 -0.60; Ir 3.71 5.90 -0.60; Ir 3.34 10.33 -0.60; Ir 4.22 1.38 -0.60; Ir 8.02 7.35 -0.60; Ir -0.47 4.36 -0.60; Si 1.00 10.04 0.00; Si 1.89 1.09 0.00; Si 5.69 7.06 0.00; Si 10.38 4.07 0.00; Si 9.12 0.68 0.00; Si 4.43 3.66 0.00; Si 8.24 9.63 0.00; Si -0.25 6.65 0.00"}, "layers": [{"copies": 1, "per_nm²": 0.6, "each_further_copy_eV": {"rev-vdW-DF2": -1.44, "r²SCAN+rVV10": -1.62, "optB88-vdW": -1.46, "RPBE": -1.15, "range": "0.47 eV, 33% of their mean size (0.18 eV without RPBE)", "signs": "agree"}, "in_rev-vdW-DF2": {"copies_by_their_bonds": {"I to 1 Si": 1}, "bonds_to_the_slab_Å": {"I–Si": "2.49"}, "mean_bader_charge_e": -0.47, "work_function_eV": 5.13, "largest_move_of_a_slab_atom_Å": 0.18, "the_last_copy's_wavenumbers_cm-1": "25 31 137", "structure_Å": "I 0.03 6.50 2.65"}}, {"copies": 4, "per_nm²": 2.5, "each_further_copy_eV": {"rev-vdW-DF2": -1.45, "r²SCAN+rVV10": -1.6, "optB88-vdW": -1.46, "RPBE": -1.03, "range": "0.57 eV, 41% of their mean size (0.15 eV without RPBE)", "signs": "agree"}, "mean_of_all_copies_eV": {"rev-vdW-DF2": -1.44, "r²SCAN+rVV10": -1.61, "optB88-vdW": -1.46, "RPBE": -1.06}, "in_rev-vdW-DF2": {"copies_by_their_bonds": {"I to 1 Si": 3, "I to 2 Ir and 1 Si": 1}, "bonds_to_the_slab_Å": {"I–Ir": "2.79 to 2.80", "I–Si": "2.49 to 3.01"}, "to_the_nearest_other_copy_Å": "4.07 to 5.33", "mean_bader_charge_e": -0.36, "work_function_eV": 5.26, "largest_move_of_a_slab_atom_Å": 0.22, "the_last_copy_is_bonded": "I to 1 Si", "the_last_copy's_wavenumbers_cm-1": "25 31 138", "structure_Å": "I 1.35 1.31 2.65; I 5.64 0.34 1.69; I 9.60 0.50 2.61; I 5.44 7.31 2.63"}}, {"copies": 6, "per_nm²": 3.8, "each_further_copy_eV": {"rev-vdW-DF2": -1.47, "r²SCAN+rVV10": -1.63, "optB88-vdW": -1.46, "RPBE": -0.96, "range": "0.67 eV, 49% of their mean size (0.17 eV without RPBE)", "signs": "agree"}, "mean_of_all_copies_eV": {"rev-vdW-DF2": -1.45, "r²SCAN+rVV10": -1.61, "optB88-vdW": -1.46, "RPBE": -1.02}, "in_rev-vdW-DF2": {"copies_by_their_bonds": {"I to 1 Si": 4, "I to 2 Ir and 1 Si": 2}, "bonds_to_the_slab_Å": {"I–Ir": "2.79 to 2.83", "I–Si": "2.48 to 2.96"}, "to_the_nearest_other_copy_Å": "3.99 to 5.11", "mean_bader_charge_e": -0.32, "work_function_eV": 5.22, "largest_move_of_a_slab_atom_Å": 0.22, "the_last_copy_is_bonded": "I to 2 Ir and 1 Si", "the_last_copy's_wavenumbers_cm-1": "58 71 117", "structure_Å": "I 5.88 7.50 2.68; I 0.71 10.43 2.61; I 1.73 1.30 2.63; I 10.69 4.19 2.69; I 6.76 3.69 1.69; I 2.11 6.68 1.69"}}, {"copies": 8, "per_nm²": 5.1, "each_further_copy_eV": {"rev-vdW-DF2": -1.48, "r²SCAN+rVV10": -1.6, "optB88-vdW": -1.49, "RPBE": -0.81, "range": "0.79 eV, 59% of their mean size (0.12 eV without RPBE)", "signs": "agree"}, "mean_of_all_copies_eV": {"rev-vdW-DF2": -1.46, "r²SCAN+rVV10": -1.61, "optB88-vdW": -1.47, "RPBE": -0.97}, "in_rev-vdW-DF2": {"copies_by_their_bonds": {"I to 2 Ir and 1 Si": 4, "I to 1 Si": 4}, "bonds_to_the_slab_Å": {"I–Ir": "2.80 to 2.83", "I–Si": "2.52 to 2.93"}, "to_the_nearest_other_copy_Å": "4.01", "mean_bader_charge_e": -0.26, "work_function_eV": 5.05, "largest_move_of_a_slab_atom_Å": 0.23, "the_last_copy_is_bonded": "I to 1 Si", "the_last_copy's_wavenumbers_cm-1": "36 44 130", "structure_Å": "I 9.44 6.24 1.71; I 4.75 9.23 1.71; I 5.64 0.27 1.71; I 0.95 3.26 1.71; I 9.50 1.09 2.69; I 0.13 7.06 2.69; I 4.82 4.07 2.69; I -4.56 10.04 2.69"}}, {"copies": 10, "per_nm²": 6.4, "each_further_copy_eV": {"rev-vdW-DF2": -0.98, "r²SCAN+rVV10": -1.1, "optB88-vdW": -0.95, "RPBE": -0.17, "range": "0.93 eV, 116% of their mean size (0.15 eV without RPBE)", "signs": "agree"}, "mean_of_all_copies_eV": {"rev-vdW-DF2": -1.36, "r²SCAN+rVV10": -1.51, "optB88-vdW": -1.36, "RPBE": -0.81}, "in_rev-vdW-DF2": {"copies_by_their_bonds": {"I to 2 Ir and 1 Si": 6, "I to 1 Si": 4}, "bonds_to_the_slab_Å": {"I–Ir": "2.75 to 3.16", "I–Si": "2.51 to 2.92"}, "to_the_nearest_other_copy_Å": "3.59 to 4.07", "mean_bader_charge_e": -0.25, "work_function_eV": 5.01, "largest_move_of_a_slab_atom_Å": 0.27, "the_last_copy_is_bonded": "I to 2 Ir and 1 Si", "the_last_copy's_wavenumbers_cm-1": "55 65 123", "structure_Å": "I 0.18 12.14 1.68; I 6.87 3.72 1.73; I 3.95 11.98 2.62; I 0.05 6.92 2.78; I 9.38 6.37 1.68; I 5.46 7.62 2.70; I 1.58 0.99 2.76; I -2.57 9.74 1.60; I 11.85 3.17 2.04; I 2.87 4.58 1.96"}}, {"copies": 12, "per_nm²": 7.6, "each_further_copy_eV": {"rev-vdW-DF2": -1.03, "r²SCAN+rVV10": -1.13, "optB88-vdW": -1.0, "RPBE": -0.22, "range": "0.91 eV, 108% of their mean size (0.13 eV without RPBE)", "signs": "agree"}, "mean_of_all_copies_eV": {"rev-vdW-DF2": -1.31, "r²SCAN+rVV10": -1.44, "optB88-vdW": -1.3, "RPBE": -0.71}, "in_rev-vdW-DF2": {"copies_by_their_bonds": {"I to 2 Ir and 1 Si": 8, "I to 1 Si": 4}, "bonds_to_the_slab_Å": {"I–Ir": "2.78 to 2.95", "I–Si": "2.57 to 2.87"}, "to_the_nearest_other_copy_Å": "3.61 to 3.75", "mean_bader_charge_e": -0.22, "work_function_eV": 4.92, "largest_move_of_a_slab_atom_Å": 0.29, "the_last_copy_is_bonded": "I to 2 Ir and 1 Si", "the_last_copy's_wavenumbers_cm-1": "84 95 118", "structure_Å": "I 0.98 10.08 2.86; I 8.28 9.63 2.86; I 4.48 3.66 2.86; I 11.57 0.74 1.67; I 7.50 1.64 1.90; I 2.19 6.71 1.67; I 4.71 9.30 1.67; I 10.35 4.11 2.86; I 7.24 6.00 1.90; I -1.87 7.61 1.90; I 3.44 0.03 1.90; I 0.91 3.33 1.67"}}, {"copies": 13, "per_nm²": 8.3, "each_further_copy_eV": {"rev-vdW-DF2": 0.4, "r²SCAN+rVV10": 0.37, "optB88-vdW": 0.55, "RPBE": 1.13, "range": "0.76 eV, 124% of their mean size (0.18 eV without RPBE)", "signs": "agree"}, "mean_of_all_copies_eV": {"rev-vdW-DF2": -1.18, "r²SCAN+rVV10": -1.31, "optB88-vdW": -1.16, "RPBE": -0.57}, "in_rev-vdW-DF2": {"copies_by_their_bonds": {"I to 1 Si": 6, "I to 2 Ir and 1 Si": 5, "I to 2 Ir": 2}, "bonds_to_the_slab_Å": {"I–Ir": "2.63 to 2.92", "I–Si": "2.56 to 3.04"}, "to_the_nearest_other_copy_Å": "3.43 to 3.65", "mean_bader_charge_e": -0.19, "work_function_eV": 4.99, "largest_move_of_a_slab_atom_Å": 0.39, "the_last_copy_is_bonded": "I to 2 Ir and 1 Si", "the_last_copy's_wavenumbers_cm-1": "58 118 157", "structure_Å": "I 2.51 8.86 1.79; I 3.56 12.26 2.81; I 3.94 3.86 2.83; I 6.62 10.52 1.83; I -2.43 9.63 1.56; I 9.24 6.48 1.60; I 0.00 12.28 1.66; I 1.92 0.60 2.98; I 7.15 3.63 1.62; I 5.67 7.14 2.82; I 10.65 3.61 2.88; I -0.27 6.76 2.81; I 0.73 3.50 1.53"}}, {"copies": 14, "per_nm²": 8.9, "each_further_copy_eV": {"rev-vdW-DF2": -0.13, "r²SCAN+rVV10": -0.11, "optB88-vdW": -0.02, "RPBE": 0.74, "range": "0.87 eV, 348% of their mean size (0.11 eV without RPBE)", "signs": "differ, but only by RPBE's"}, "mean_of_all_copies_eV": {"rev-vdW-DF2": -1.1, "r²SCAN+rVV10": -1.22, "optB88-vdW": -1.08, "RPBE": -0.48}, "in_rev-vdW-DF2": {"copies_by_their_bonds": {"I to 1 Si": 7, "I to 2 Ir": 4, "I to 2 Ir and 1 Si": 3}, "bonds_to_the_slab_Å": {"I–Ir": "2.65 to 2.95", "I–Si": "2.54 to 3.10"}, "to_the_nearest_other_copy_Å": "3.38 to 3.58", "mean_bader_charge_e": -0.17, "work_function_eV": 4.94, "largest_move_of_a_slab_atom_Å": 0.36, "the_last_copy_is_bonded": "I to 2 Ir and 1 Si", "the_last_copy's_wavenumbers_cm-1": "66 115 153", "structure_Å": "I 11.90 0.72 1.59; I 4.03 3.64 2.90; I 1.00 9.52 2.97; I -1.83 7.46 1.82; I 10.52 4.08 2.82; I 4.59 9.57 1.63; I 8.72 0.71 2.89; I 5.93 6.71 2.85; I 2.36 6.69 1.60; I 7.25 3.80 1.54; I 8.41 9.30 2.71; I 0.72 3.58 1.57; I 2.03 0.64 2.89; I 5.36 0.48 1.60"}}, {"copies": 16, "per_nm²": 10.2, "each_further_copy_eV": {"rev-vdW-DF2": -0.26, "r²SCAN+rVV10": -0.24, "optB88-vdW": -0.14, "RPBE": 0.69, "range": "0.95 eV, 286% of their mean size (0.12 eV without RPBE)", "signs": "differ, but only by RPBE's"}, "mean_of_all_copies_eV": {"rev-vdW-DF2": -1.0, "r²SCAN+rVV10": -1.1, "optB88-vdW": -0.96, "RPBE": -0.33}, "in_rev-vdW-DF2": {"copies_by_their_bonds": {"I to 1 Si": 8, "I to 2 Ir": 8}, "bonds_to_the_slab_Å": {"I–Ir": "2.67 to 2.73", "I–Si": "2.68 to 2.69"}, "to_the_nearest_other_copy_Å": "3.44", "mean_bader_charge_e": -0.13, "work_function_eV": 4.83, "largest_move_of_a_slab_atom_Å": 0.3, "the_last_copy_is_bonded": "I to 1 Si", "the_last_copy's_wavenumbers_cm-1": "80 92 98", "structure_Å": "I 1.13 9.66 2.90; I 7.83 9.58 2.90; I 4.03 3.61 2.90; I 11.89 0.70 1.59; I 5.42 0.62 1.58; I 2.52 6.67 1.59; I 4.54 9.58 1.58; I 10.50 3.69 2.90; I 7.20 3.69 1.59; I -3.95 6.59 1.58; I -2.17 9.66 1.59; I 0.73 3.61 1.58; I -0.66 6.60 2.90; I 3.15 12.57 2.90; I 5.81 6.67 2.90; I 2.01 0.70 2.90"}}], "denser_layers": "With 17 copies PET-MAD's relaxations left no such layer: two copies came within bonding distance (32 starts). DFT didn't try that count. So the last row is where the search ended, and a real layer may saturate before or after it.", "unevenness": "In rev-vdW-DF2 these counts lie above patches of a thinner and a denser layer: 13 (0.47 eV a cell), 14 (0.40 eV a cell). Either the copies gather into islands, or the cell or the search missed a lower arrangement.", "whether_the_methods_agree_on_further_copies": {"margin_eV": 0.05, "on_each_member's_sign": {"agree": 7, "disagree": 2}, "on_each_pair's_order": {"agree": 29, "disagree": 0, "too_close_to_tell": 7}}, "run_times": ["a search for a fragment's layers with the learned potential PET-MAD (116 atoms): 2,342 s on 16 vCPUs (AMD EPYC).", "anneals by molecular dynamics, and relaxations with a learned potential, and not DFT, 9 runs (97 to 112 atoms): 89 to 146 s each on one shared H100.", "relaxations with a learned potential, and not DFT, 9 runs (97 to 112 atoms): 1 to 2 s each on one shared H100.", "rev-vdW-DF2 relaxation of a slab in our DFT code, 34 runs (96 to 112 atoms): 55 to 281 s each on 16 vCPUs (AMD EPYC).", "rev-vdW-DF2 single point on a slab in our DFT code, with a search for lower electronic states, 11 runs (96 to 112 atoms): 24 to 500 s each on 16 vCPUs (AMD EPYC).", "r²SCAN+rVV10 single point on a slab in our DFT code, with a search for lower electronic states, 10 runs (96 to 112 atoms): 126 to 284 s each on 16 vCPUs (AMD EPYC).", "optB88-vdW single point on a slab in our DFT code, with a search for lower electronic states, 10 runs (96 to 112 atoms): 24 to 90 s each on 16 vCPUs (AMD EPYC).", "RPBE single point on a slab in our DFT code, with a search for lower electronic states, 10 runs (96 to 112 atoms): 22 to 58 s each on 16 vCPUs (AMD EPYC).", "rev-vdW-DF2 force constants of an adsorbate by finite differences in our DFT code, 9 runs (97 to 112 atoms): 121 to 256 s each on 16 vCPUs (AMD EPYC)."]}